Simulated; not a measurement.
{"formula": "CoNi2Pt9", "space_group": "P4/mmm", "property": "relaxed structure and formation energy", "method": {"name": "r²SCAN", "program": "our DFT code", "known_error": "On magnetic metals in our tests, it missed measured formation enthalpies by 0.08 eV per atom and volumes by 2% on average. Its competing phases and elements may have used any of our builds. Put on one zero, their energies agreed within 0.13 meV per atom in nine of ten, but about one magnetic run in fifty ended in another state."}, "notes": ["A learned potential took the relaxation's first steps, and DFT finished it. No distortion of lower symmetry was looked for, except any that an order of spins or orbitals brings, so the crystal may be unstable against one.", "The values with spin–orbit coupling rest on a further run, with no atom moved and the spins started along c. All the others leave it out. In our tests on six compounds, our DFT code and VASP differed by 0.01 eV per atom on average in the coupling's effect on the formation energy.", "The hull is built from a list of measured and predicted phases of these elements, in the same method. Most of those were relaxed by a learned potential and then loosely by DFT, which in a few left the potential's cell as it was.", "In our tests the cohesive energies of 22 transition metals missed by 0.4 eV per atom on average, and a compound carries its elements' errors in proportion.", "The states at the Fermi level are averaged over about 0.1 eV.", "A label such as Pt1 counts that element's sites, in the structure's order.", "The formation energy is relative to ferromagnetic fcc Co (lower in r²SCAN than its usual form), ferromagnetic fcc Ni and fcc Pt.", "Our list of phases has no other structure of this formula, so none was compared.", "r²SCAN puts the magnetic metals Cr, Fe and Co too low in energy beside many of their compounds, so one that has been made can seem unstable, most of all where that element is among its competing phases. In our tests, the formation energies of CoSb, Co₂P, Zr₂Co, HfCo₂, FeGe, FeSi and Cr₃Si lay about 0.1 to 0.2 eV per atom above measured ones, but those of Pt's alloys with Cr or Fe (CrPt₃, FePt, FePt₃ and Fe₃Pt) lay about as far below.", "r²SCAN can give a metal moments that are too large, or that the real one lacks, and can choose the wrong order."], "values": {"formation_energy_eV_per_atom": -0.102, "energy_above_hull_meV_per_atom": 10, "cohesive_energy_eV_per_atom": 5.53, "band_gap_eV": 0.0, "states_at_fermi_level_per_eV_per_atom": 1.21, "unenhanced_sommerfeld_coefficient_mJ_per_K2_per_mol_of_atoms": 2.85, "density_g_per_cm3": 18.62, "volume_Å3_per_atom": 14.36, "magnetic_order": "ferromagnetic", "kind_of_order_is_decided_in_this_method": true, "net_moment_μB_per_formula_unit": 6.56, "formation_energy_with_spin_orbit_eV_per_atom": -0.091, "band_gap_with_spin_orbit_eV": 0.0, "states_at_fermi_level_with_spin_orbit_per_eV_per_atom": 1.24, "dimensions_of_bonding": 3, "is_polar": false, "nearest_neighbours_Å": {"Ni–Pt": 2.7, "Pt–Pt": 2.72, "Co–Pt": 2.73}, "neighbours": {"Co": "12 Pt at 2.73 Å [cuboctahedron]", "Ni": "12 Pt (4 at 2.70, 4 at 2.73 and 4 at 2.75 Å) [cuboctahedron]", "Pt1": "4 Co at 2.73 Å and 8 Pt at 2.73 Å [cuboctahedron]", "Pt2": "4 Ni at 2.70 Å and 8 Pt at 2.73 Å [cuboctahedron]", "Pt3": "8 Pt (4 at 2.72 and 4 at 2.73 Å) and 4 Ni at 2.73 Å [cuboctahedron]", "Pt4": "8 Pt (2 at 2.72 and 6 at 2.73 Å), 2 Co at 2.73 Å and 2 Ni at 2.75 Å [cuboctahedron]"}, "shortest_distances_of_other_pairs_Å": {"Ni–Ni": 3.79, "Co–Co": 3.86, "Co–Ni": 3.89}, "lowest_mixture_of_other_formulas": [{"formula": "NiPt2", "space_group": "I4/mmm", "share_of_atoms": 0.5, "formation_energy_eV_per_atom": -0.125, "structure_is_from": "Alexandria"}, {"formula": "Co2Pt7", "space_group": "Fmmm", "share_of_atoms": 0.25, "formation_energy_eV_per_atom": -0.123, "structure_is_by_analogy": true}, {"formula": "CoPt8", "space_group": "I4/mmm", "share_of_atoms": 0.25, "formation_energy_eV_per_atom": -0.078, "structure_is_from": "OQMD"}], "energy_above_that_mixture_meV_per_atom": 10}, "structure": {"cell": {"a": 3.858, "c": 11.573}, "sites": [["Co", "1a", 0, 0, 0], ["Ni", "2g", 0, 0, 0.3363], ["Pt", "1c", 0.5, 0.5, 0], ["Pt", "2e", 0, 0.5, 0.5], ["Pt", "2h", 0.5, 0.5, 0.3331], ["Pt", "4i", 0, 0.5, 0.1671]], "relaxed_in": "r²SCAN", "before_relaxation": {"source": "a calculated one from the Alexandria database", "space_group": "P4/mmm", "cell": {"a": 3.883, "c": 11.67}, "sites": [["Co", "1a", 0, 0, 0], ["Ni", "2g", 0, 0, 0.3335], ["Pt", "1c", 0.5, 0.5, 0], ["Pt", "2e", 0, 0.5, 0.5], ["Pt", "2h", 0.5, 0.5, 0.333], ["Pt", "4i", 0, 0.5, 0.1661]]}}, "run_times": {"relaxation_and_ground_state": ["The learned potential PET-OMat, first guess at the structure, which DFT may not use (12 atoms): 12 s on 4 vCPUs (AMD EPYC).", "Our DFT code, r²SCAN single point, 5 runs (12 atoms): from 15 s (50 k-points, spin-polarised) to 32 s (256 k-points, spin-polarised, light settings) on 4 vCPUs (AMD EPYC), summing to 2.0 min.", "Our DFT code, r²SCAN single point, 10 runs (spin-polarised): from 19 s (12 atoms, 486 k-points) to 5.5 min (48 atoms, 256 k-points) on 16 vCPUs (AMD EPYC), summing to 11 min.", "Our DFT code, r²SCAN relaxation, 5 runs (spin-polarised): from 16 s (12 atoms, 256 k-points, 5 steps) to 2.1 min (48 atoms, 60 k-points, 5 steps) on 16 vCPUs (AMD EPYC), summing to 4.7 min.", "Our DFT code, r²SCAN single point, 5 runs (24 atoms, 128 k-points, spin-polarised, light settings): 26 to 58 s each on 16 vCPUs (AMD EPYC), summing to 3.2 min.", "Our DFT code, r²SCAN single point with band energies (12 atoms, 1,024 k-points, bands at 126 k-points, spin-polarised): 45 s on 16 vCPUs (AMD EPYC).", "Our DFT code, r²SCAN single point with density of states (12 atoms, 128 k-points, 1,024-point k-mesh for the density of states, spin-polarised): 27 s on 16 vCPUs (AMD EPYC).", "Our DFT code, r²SCAN+SOC single point with density of states (12 atoms, 128 k-points, 1,024-point k-mesh for the density of states): 51 s on 16 vCPUs (AMD EPYC).", "Together these used 5.8 vCPU-hours."]}}